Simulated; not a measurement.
{"material": "amorphous SiO₂/largely crystalline HfO₂ with an oxide layer of 75% Zr and 25% Hg", "family": "dipole layers between amorphous silica and largely crystalline hafnia", "design": {"dopant": "Zr", "codopant": "Hg", "share": 25}, "added_cations_1e14_per_cm2": {"Hg": 1.81, "Zr": 5.44}, "method": "Learned potentials made this structure. NEP89 quenched the two films, and PET-MAD relaxed them, and then, with every mass set to 25 u, melted the middle of the stack at 5000 K, held it at 3200 K for 4.5 ps, cooled it to 1400 K in 9 ps and then to 100 K, and relaxed it. r²SCAN at 500 eV (PAW, Γ point, dipole correction) then relaxed it for up to 12 steps, towards 0.12 eV/Å. Atoms tagged 0 stayed where the potentials put them, and those tagged 2 moved as one body. The undoped stacks' and crystalline oxides' values were calculated beforehand in the DFT code, with the same PAW files. A threshold shift is the vacuum step of a blank, which is the same stack with a layer of HfO₂, less this stack's.", "check_against_measurements": "This method missed its check: for six elements, differences between mean shifts were 0.32 V off, where 0.25 was allowed and predicting no change gives 0.44. That supports a large change's direction, and not its size. The other quantities are unchecked. No measured shift was compared for Hg. No measured shift was compared for Zr.", "limits": "There is no silicon channel, gate metal or fixed charge, and the layer was put at the interface by hand. The potentials have no explicit long-range electrostatics. PET-MAD's energies favour large dipoles more than r²SCAN's do, so it probably exaggerates differences between layers. The slab's free faces can set its gap. The melt's height is fixed by an assumed volume for each oxide, which the added thickness mostly repeats.", "note": "This is one small glass. Its step scatters from glass to glass by 0.6 to 1.2 V, depending on the layer, so only the mean of many is a prediction. A state's shares are as the DFT code divides it among the atoms, and another division would give other shares.", "zero_of_the_shifts": "The blank only adds HfO₂ to HfO₂, which should shift nothing, yet its vacuum step lies 0.26 ± 0.05 V from that of the stack with no layer, for an unknown cause. So the zero of these shifts is unsure by about that much, and those from the blank were mostly more negative than the measured ones.", "threshold_shift_of_all_cells_V": {"mean": -0.465, "standard_error": 0.078, "cells": 104, "mean_from_the_stack_with_no_layer": -0.166}, "r2SCAN": {"vacuum_step_hafnia_less_silica_eV": -0.462, "slab_gap_eV": 1.679, "highest_filled_state_shares": {"O": 0.95, "Si": 0.0, "Hf": 0.05, "Zr": 0.0, "Hg": 0.0}, "lowest_empty_state_shares": {"O": 0.45, "Si": 0.03, "Hf": 0.01, "Zr": 0.04, "Hg": 0.48}, "threshold_shift_V": -0.565, "largest_force_left_eV_per_angstrom": 0.895, "dopants": {"Hg": {"effective_coordination_number": 3.5, "oxygen_bond_angstrom": 2.187, "share_of_its_oxygens_on_Si": 0.62, "share_of_its_oxygens_on_Hf": 0.25}, "Zr": {"effective_coordination_number": 4.3, "oxygen_bond_angstrom": 2.02, "share_of_its_oxygens_on_Si": 0.44, "share_of_its_oxygens_on_Hf": 0.52}}, "Si_O_Si_bridges": 41, "oxygens_on_one_Si": 14, "O_O_bonds": 0}, "structure_from_the_learned_potentials": {"cell_angstrom": [10.5, 10.5, 29.0], "elements": "O Si O Si O O O O O O Si O Si O O O O Si O Si O O O Si O O Si O O O O Si Si Si O O Si O Si O O O O O O O Si Si Si O Si O Si Si O Si O O O O Si O Si Si O O O O O O Si O O Hf O O O O O O O Hf O O Hf O O Hf Hf Hf Hf O O O O O Hf O O O O O Hf O Hf Hf Hf O Hf O Hf Hf O O O Hf O Hf Hf O O O O Hf O O O O O O Hf O O Hf O O Hf O O Hf Hf O O O O Zr O Zr O O O O O Hg Zr O O Hg Zr O O Zr O O Zr O", "tags": "1000110001011011010110111001100111110001110011100010011110000100000001001121121222111222111222112121122121211221121121122122122221122211211222111111111111111111111111", "positions_angstrom": [[2.001, 6.134, 10.582], [8.499, 0.38, 6.318], [6.005, 5.307, 7.91], [9.253, 5.872, 6.853], [4.131, 1.721, 11.256], [7.129, 3.726, 9.626], [2.183, 1.842, 8.099], [8.112, 10.235, 7.761], [0.698, 2.908, 6.178], [6.479, 8.879, 9.164], [9.8, 2.844, 7.025], [9.216, 1.347, 13.08], [1.058, 2.253, 9.143], [5.594, 0.103, 7.292], [6.35, 4.911, 11.825], [10.188, 5.19, 9.984], [1.512, 9.627, 7.767], [5.937, 8.474, 10.671], [10.091, 1.973, 8.362], [9.409, 6.566, 9.691], [4.635, 4.466, 9.892], [7.318, 10.379, 5.306], [6.276, 0.928, 9.655], [4.977, 5.474, 11.184], [6.418, 0.858, 12.269], [7.854, 5.862, 6.02], [1.434, 7.113, 6.004], [3.017, 3.502, 14.096], [2.52, 8.45, 9.755], [1.994, 0.681, 5.738], [9.397, 4.352, 7.392], [9.776, 3.234, 15.765], [3.474, 5.106, 13.929], [1.154, 4.771, 10.499], [1.332, 3.951, 11.855], [8.045, 6.142, 10.452], [5.011, 2.874, 6.103], [5.503, 6.865, 5.803], [4.252, 7.87, 5.81], [9.734, 1.609, 15.785], [1.551, 8.192, 12.252], [1.542, 3.797, 9.278], [9.069, 6.907, 8.116], [4.816, 9.271, 5.095], [1.183, 1.498, 10.533], [7.152, 8.646, 11.735], [7.648, 4.597, 10.921], [2.5, 8.381, 8.159], [2.096, 2.129, 6.494], [8.59, 2.023, 6.296], [1.498, 7.667, 10.758], [5.71, 4.23, 5.522], [5.738, 3.947, 8.786], [8.753, 2.93, 13.194], [8.719, 3.717, 11.755], [5.374, 0.712, 11.055], [9.874, 3.616, 14.179], [1.685, 7.072, 7.623], [0.053, 6.23, 5.885], [9.991, 10.393, 6.012], [1.025, 9.971, 6.237], [5.179, 7.021, 10.704], [6.66, 10.376, 8.473], [6.28, 5.552, 6.309], [3.852, 8.416, 7.277], [5.303, 1.534, 5.221], [3.381, 3.003, 6.069], [5.571, 2.79, 7.648], [1.128, 8.597, 5.409], [4.624, 5.408, 15.024], [5.718, 0.02, 5.668], [2.946, 6.941, 5.318], [1.112, 7.709, 18.964], [8.03, 9.359, 18.343], [6.347, 9.205, 22.086], [4.13, 7.902, 19.451], [8.082, 0.4, 20.135], [6.344, 3.958, 22.087], [7.12, 6.775, 15.264], [8.097, 3.632, 23.898], [8.097, 8.884, 23.898], [4.595, 5.073, 22.38], [1.112, 0.013, 20.255], [8.485, 3.891, 16.461], [8.014, 4.403, 18.358], [9.845, 9.206, 22.082], [1.103, 1.19, 23.845], [8.095, 10.321, 22.372], [2.885, 6.48, 19.746], [0.921, 4.002, 18.626], [8.592, 8.035, 15.18], [9.849, 1.232, 21.891], [4.597, 1.19, 23.845], [2.843, 3.959, 22.088], [1.144, 2.539, 20.053], [9.96, 0.022, 18.225], [4.597, 10.32, 22.373], [4.423, 2.458, 19.882], [1.094, 3.63, 23.905], [0.727, 3.68, 16.484], [2.807, 5.172, 18.183], [6.346, 6.482, 21.896], [2.845, 7.736, 23.477], [8.289, 5.291, 20.199], [2.845, 2.483, 23.472], [4.568, 3.969, 18.563], [9.846, 2.486, 23.473], [1.065, 5.342, 20.254], [9.994, 1.284, 19.812], [1.091, 8.883, 23.899], [1.096, 5.071, 22.38], [9.828, 6.651, 19.793], [4.391, 5.168, 20.228], [2.848, 1.236, 21.885], [9.521, 2.966, 18.812], [2.771, 1.218, 19.7], [4.592, 3.63, 23.901], [4.699, 9.194, 18.149], [2.594, 2.797, 16.04], [9.849, 3.955, 22.086], [8.089, 1.193, 23.842], [9.898, 5.462, 18.196], [1.102, 6.443, 23.849], [1.094, 10.322, 22.372], [9.802, 9.289, 13.824], [2.85, 6.486, 21.893], [2.844, 9.211, 22.09], [9.845, 6.482, 21.895], [8.098, 6.442, 23.851], [6.29, 0.123, 18.192], [6.163, 1.31, 19.799], [6.344, 1.233, 21.886], [4.597, 8.88, 23.898], [6.347, 7.734, 23.477], [2.277, 6.122, 14.272], [6.646, 3.028, 18.912], [9.846, 7.738, 23.474], [2.794, 10.257, 18.16], [4.554, 0.004, 20.202], [6.344, 2.485, 23.47], [8.098, 5.072, 22.378], [4.596, 6.44, 23.855], [8.624, 8.184, 19.737], [2.586, 2.67, 18.118], [9.961, 6.756, 14.496], [1.01, 9.306, 17.735], [6.067, 5.225, 17.747], [0.313, 0.437, 14.572], [1.128, 9.069, 15.706], [4.163, 8.115, 16.592], [9.238, 8.483, 16.984], [7.361, 9.553, 14.648], [3.907, 5.284, 12.369], [6.062, 3.058, 15.301], [7.867, 10.166, 12.888], [6.503, 8.151, 17.739], [7.282, 3.046, 13.781], [9.658, 10.373, 10.452], [1.077, 7.676, 14.14], [1.604, 0.905, 13.169], [4.846, 9.66, 11.0], [5.56, 6.674, 16.365], [4.579, 2.953, 16.663], [1.941, 1.087, 15.742], [2.374, 2.246, 12.067], [10.41, 7.738, 10.236]]}, "structure_after_r2SCAN": {"cell_angstrom": [10.5, 10.5, 29.0], "elements": "O Si O Si O O O O O O Si O Si O O O O Si O Si O O O Si O O Si O O O O Si Si Si O O Si O Si O O O O O O O Si Si Si O Si O Si Si O Si O O O O Si O Si Si O O O O O O Si O O Hf O O O O O O O Hf O O Hf O O Hf Hf Hf Hf O O O O O Hf O O O O O Hf O Hf Hf Hf O Hf O Hf Hf O O O Hf O Hf Hf O O O O Hf O O O O O O Hf O O Hf O O Hf O O Hf Hf O O O O Zr O Zr O O O O O Hg Zr O O Hg Zr O O Zr O O Zr O", "tags": "1000110001011011010110111001100111110001110011100010011110000100000001001121121222111222111222112121122121211221121121122122122221122211211222111111111111111111111111", "positions_angstrom": [[1.964, 6.035, 10.612], [8.499, 0.38, 6.318], [6.005, 5.307, 7.91], [9.253, 5.872, 6.853], [3.905, 1.728, 10.974], [7.13, 3.76, 9.64], [2.183, 1.842, 8.099], [8.112, 10.235, 7.761], [0.698, 2.908, 6.178], [6.489, 8.879, 9.168], [9.8, 2.844, 7.025], [9.179, 1.317, 12.494], [1.026, 2.148, 9.138], [5.594, 0.103, 7.292], [6.332, 4.916, 11.854], [10.164, 5.2, 9.946], [1.512, 9.627, 7.767], [5.942, 8.547, 10.682], [10.091, 1.973, 8.362], [9.4, 6.591, 9.682], [4.646, 4.508, 9.89], [7.318, 10.379, 5.306], [6.241, 0.909, 9.681], [4.974, 5.495, 11.186], [5.939, 0.962, 12.336], [7.854, 5.862, 6.02], [1.434, 7.113, 6.004], [3.034, 3.32, 13.945], [2.518, 8.384, 9.761], [1.994, 0.681, 5.738], [9.397, 4.352, 7.392], [9.784, 3.0, 15.646], [3.494, 4.935, 13.879], [1.072, 4.697, 10.538], [1.162, 3.859, 11.899], [8.043, 6.213, 10.485], [5.011, 2.874, 6.103], [5.503, 6.865, 5.803], [4.252, 7.87, 5.81], [9.808, 1.366, 15.62], [1.602, 8.098, 12.265], [1.528, 3.666, 9.41], [9.069, 6.907, 8.116], [4.816, 9.271, 5.095], [1.077, 1.296, 10.504], [7.154, 8.948, 11.722], [7.618, 4.667, 10.913], [2.5, 8.381, 8.159], [2.096, 2.129, 6.494], [8.59, 2.023, 6.296], [1.527, 7.574, 10.751], [5.71, 4.23, 5.522], [5.738, 3.947, 8.786], [8.841, 2.823, 13.018], [8.684, 3.819, 11.772], [5.165, 0.711, 10.949], [9.924, 3.418, 14.065], [1.685, 7.072, 7.623], [0.053, 6.23, 5.885], [9.991, 10.393, 6.012], [1.025, 9.971, 6.237], [5.235, 7.066, 10.82], [6.66, 10.376, 8.473], [6.28, 5.552, 6.309], [3.852, 8.416, 7.277], [5.303, 1.534, 5.221], [3.381, 3.003, 6.069], [5.571, 2.79, 7.648], [1.128, 8.597, 5.409], [4.676, 5.13, 14.94], [5.718, 0.02, 5.668], [2.946, 6.941, 5.318], [1.038, 7.331, 18.944], [7.933, 9.077, 18.191], [6.259, 8.838, 21.973], [3.954, 7.582, 19.255], [7.992, 0.05, 19.994], [6.257, 3.592, 21.974], [7.017, 6.742, 15.03], [8.01, 3.266, 23.785], [8.009, 8.517, 23.786], [4.507, 4.706, 22.268], [1.013, -0.382, 20.025], [8.44, 3.582, 16.295], [7.981, 4.074, 18.243], [9.758, 8.84, 21.97], [1.016, 0.823, 23.733], [8.008, 9.954, 22.26], [2.808, 6.114, 19.645], [0.86, 3.65, 18.548], [8.475, 7.991, 14.91], [9.761, 0.865, 21.779], [4.51, 0.823, 23.732], [2.756, 3.593, 21.975], [1.065, 2.176, 19.968], [9.847, -0.246, 18.073], [4.51, 9.953, 22.261], [4.362, 2.144, 19.74], [1.006, 3.263, 23.793], [0.709, 3.447, 16.366], [2.778, 4.803, 18.059], [6.258, 6.116, 21.783], [2.758, 7.369, 23.364], [8.206, 4.943, 20.072], [2.758, 2.116, 23.36], [4.633, 3.707, 18.498], [9.759, 2.119, 23.361], [0.998, 4.968, 20.136], [9.891, 0.959, 19.701], [1.004, 8.516, 23.787], [1.008, 4.704, 22.267], [9.748, 6.283, 19.712], [4.359, 4.866, 20.112], [2.761, 0.87, 21.773], [9.47, 2.616, 18.66], [2.714, 0.918, 19.593], [4.504, 3.264, 23.788], [4.608, 8.91, 18.03], [2.642, 2.679, 15.996], [9.762, 3.588, 21.974], [8.001, 0.826, 23.73], [9.844, 5.12, 18.087], [1.014, 6.076, 23.737], [1.007, 9.956, 22.26], [9.823, 9.346, 13.573], [2.763, 6.119, 21.78], [2.757, 8.844, 21.978], [9.758, 6.115, 21.783], [8.01, 6.075, 23.738], [6.189, -0.155, 18.04], [6.082, 0.975, 19.695], [6.257, 0.866, 21.774], [4.51, 8.513, 23.786], [6.259, 7.367, 23.365], [2.258, 5.876, 14.307], [6.604, 2.703, 18.812], [9.759, 7.372, 23.362], [2.711, 9.96, 18.039], [4.474, -0.329, 20.058], [6.256, 2.118, 23.358], [8.01, 4.705, 22.265], [4.509, 6.073, 23.742], [8.68, 7.893, 19.51], [2.485, 2.298, 17.99], [9.913, 6.703, 14.276], [0.934, 9.012, 17.927], [6.108, 4.946, 17.626], [0.548, 0.154, 14.742], [1.078, 8.863, 15.71], [4.165, 7.873, 16.394], [9.064, 8.277, 16.726], [7.344, 9.665, 14.664], [3.859, 5.232, 12.321], [6.13, 2.753, 15.203], [7.552, 10.556, 12.979], [6.405, 7.83, 17.726], [7.511, 2.441, 13.824], [10.567, 10.131, 11.503], [1.116, 7.457, 14.161], [1.528, 0.816, 13.08], [4.734, 9.637, 10.903], [5.576, 6.469, 16.285], [4.605, 2.78, 16.544], [2.228, 0.912, 15.58], [2.344, 2.251, 12.081], [10.424, 7.751, 10.272]]}, "run_times": ["melt and quench of 2 cells with the learned potential PET-MAD, 64 runs (166 atoms): 2,075 to 6,027 s each on 4 vCPUs (AMD EPYC, Intel Xeon).", "r²SCAN relaxation, 120 runs (166 atoms): 161 to 1,134 s each on 16 vCPUs (AMD EPYC, Intel Xeon).", "HSE06 single point, 3 runs (166 atoms): 475 to 554 s each on 16 vCPUs (AMD EPYC)."]}